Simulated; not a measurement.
{"material": "amorphous Ba₀.₉Hf₀.₁O₁.₁ on Ge", "family": "amorphous insulators on silicon, germanium and other cubic channels", "design": {"channel": "Ge", "host": "Ba", "guest": "Hf", "share": 0.1, "nitrogen": 0}, "what": "one periodic stack of amorphous Ba₀.₉Hf₀.₁O₁.₁ and Ge(001), with two interfaces", "formula": "Ba47Hf5Ge88O73", "method": "A stack is periodic, with two abrupt interfaces on Ge(001), and has no native oxide, interlayer, hydrogen or fixed charge. The insulator has just enough extra anions to take the electrons of the faces' cut bonds. The insulator was melted and quenched between the faces by the learned potential PET-MAD, with every mass set to 25 u, under restraints that keep the channel whole, its back bonds free of anions, the anions apart and the film unpolarised. Then r²SCAN relaxed it for up to about eight steps at one k-point, with the channel's inner planes held, and lined up the two sides by the potentials at their atoms. The insulator's edges are medians over 6 cells of the glass alone, which PET-MAD quenched and r²SCAN relaxed. They are from PBE0 with 1/ε∞ of exact exchange, in one snapshot of PET-MAD's zero-point and 300 K vibrations. The channel's edges are HSE06's at r²SCAN's lattice, with the valence edge raised as spin–orbit coupling raises r²SCAN's. The code is our DFT code, but for the channel's lattice and spin–orbit shift and the glass's ε∞, which are VASP's.", "check_against_measurements": {"summary": "This method failed its check, against internal photoemission from one group on 12 channels and photoemission from seven groups on silicon. Between channels, a change in the insulator's conduction edge over the channel's valence edge was 0.68 eV off (root mean square), where 0.5 was allowed and predicting no change gives 0.70. A change of insulator was 0.69 eV off for electrons, against 0.64, and 0.87 for holes, against 0.92. Without silica, both were about twice as far off as predicting no change. Against internal photoemission, the conduction edges of insulators other than silica lay 0.5 eV too low on silicon, on average, and 0.5 eV too high on germanium. Barriers for holes were 0.7 eV too high on average, and Al₂O₃'s and HfO₂'s on silicon 0.9 to 2.3 eV too high. Nine of the alloy channels weren't compared, SiGe among them. The channel's gap, which the barrier for electrons subtracts, is unchecked, as are the density, the permittivity and the bonds.", "properties": {}}, "caveats": ["The potential feels no long-range field, and it sets where the ions near the interface end up, and so the interface's dipole. Melting eight pairs again in r²SCAN moved their mean barriers by up to 0.7 eV, and the standard errors leave that out.", "A stack has a gap if r²SCAN gives it over 0.3 eV at its one k-point. The others are averaged in, and the mean is unsound if they are the majority.", "By our own rule, a cell is partly crystallised if its cations' strongest Bragg peak is over half a perfect crystal's. Glassy ones have 0.15 to 0.4 of it, and some lie between.", "The hybrid's gaps of these glasses can miss those of real films by about 2 eV either way. Silica's is 9.9 eV against a measured 8.9 (Afanas'ev and Stesmans, 2000)."], "this_stack": {"electron_barrier_ev": 2.352, "hole_barrier_ev": 1.134, "r2scan_gap_at_one_k_point_ev": 0.019}, "mean_of_all_stacks": {"electron_barrier_ev": 1.924, "hole_barrier_ev": 1.56, "percent_with_a_gap": 90.0}, "partly_crystallised": false, "strongest_bragg_peak_of_the_cations": 0.238, "mean_atom_of_the_channel_faces": {"bonds_to_insulator_anions": 1.875, "bonds_to_insulator_cations": 0.0, "bonds_along_the_face": 0.125, "share_with_under_four_bonds": 0.0}, "largest_force_left_ev_angstrom": 0.174, "quench_ps": 13.8, "structure_from_learned_potential": {"lattice_angstrom": [[11.361, 0.0, 0.0], [0.0, 11.361, 0.0], [0.0, 0.0, 38.881]], "sites_fractional": [["Ge", 0.0036, 0.0215, 0.3666], ["Ge", 0.2294, 0.2307, 0.3654], ["Ge", 0.0522, 0.5531, 0.3686], ["Ge", 0.21, 0.7242, 0.3664], ["Ge", 0.5279, 0.0195, 0.3657], ["Ge", 0.7393, 0.2312, 0.3641], ["Ge", 0.5155, 0.5115, 0.3647], ["Ge", 0.741, 0.7307, 0.3646], ["Ge", 0.1239, 0.3839, 0.3319], ["Ge", 0.3759, 0.123, 0.3299], ["Ge", 0.1165, 0.8758, 0.3307], ["Ge", 0.3695, 0.6284, 0.331], ["Ge", 0.624, 0.3699, 0.3289], ["Ge", 0.8765, 0.1276, 0.3266], ["Ge", 0.6307, 0.8756, 0.329], ["Ge", 0.8857, 0.6207, 0.3302], ["Ge", 0.0023, 0.2571, 0.293], ["Ge", 0.2495, 0.9966, 0.2938], ["Ge", 0.9981, 0.7517, 0.2925], ["Ge", 0.2521, 0.4997, 0.2933], ["Ge", 0.4971, 0.249, 0.2926], ["Ge", 0.7523, 0.9995, 0.2919], ["Ge", 0.4985, 0.7516, 0.2937], ["Ge", 0.7527, 0.498, 0.2936], ["Ge", 0.125, 0.125, 0.2557], ["Ge", 0.375, 0.375, 0.2557], ["Ge", 0.125, 0.625, 0.2557], ["Ge", 0.375, 0.875, 0.2557], ["Ge", 0.625, 0.125, 0.2557], ["Ge", 0.875, 0.375, 0.2557], ["Ge", 0.625, 0.625, 0.2557], ["Ge", 0.875, 0.875, 0.2557], ["Ge", 0.0, 0.0, 0.2191], ["Ge", 0.25, 0.25, 0.2191], ["Ge", 0.0, 0.5, 0.2191], ["Ge", 0.25, 0.75, 0.2191], ["Ge", 0.5, 0.0, 0.2191], ["Ge", 0.75, 0.25, 0.2191], ["Ge", 0.5, 0.5, 0.2191], ["Ge", 0.75, 0.75, 0.2191], ["Ge", 0.125, 0.375, 0.1826], ["Ge", 0.375, 0.125, 0.1826], ["Ge", 0.125, 0.875, 0.1826], ["Ge", 0.375, 0.625, 0.1826], ["Ge", 0.625, 0.375, 0.1826], ["Ge", 0.875, 0.125, 0.1826], ["Ge", 0.625, 0.875, 0.1826], ["Ge", 0.875, 0.625, 0.1826], ["Ge", 0.0, 0.25, 0.1461], ["Ge", 0.25, 0.0, 0.1461], ["Ge", 0.0, 0.75, 0.1461], ["Ge", 0.25, 0.5, 0.1461], ["Ge", 0.5, 0.25, 0.1461], ["Ge", 0.75, 0.0, 0.1461], ["Ge", 0.5, 0.75, 0.1461], ["Ge", 0.75, 0.5, 0.1461], ["Ge", 0.125, 0.125, 0.1096], ["Ge", 0.375, 0.375, 0.1096], ["Ge", 0.125, 0.625, 0.1096], ["Ge", 0.375, 0.875, 0.1096], ["Ge", 0.625, 0.125, 0.1096], ["Ge", 0.875, 0.375, 0.1096], ["Ge", 0.625, 0.625, 0.1096], ["Ge", 0.875, 0.875, 0.1096], ["Ge", 0.9993, 0.0024, 0.0729], ["Ge", 0.2486, 0.2514, 0.0703], ["Ge", 0.9993, 0.5024, 0.0709], ["Ge", 0.2549, 0.7451, 0.0738], ["Ge", 0.5006, 1.0, 0.0723], ["Ge", 0.7467, 0.255, 0.0743], ["Ge", 0.4996, 0.5005, 0.0708], ["Ge", 0.7505, 0.7505, 0.0706], ["Ge", 0.1249, 0.3808, 0.032], ["Ge", 0.3773, 0.1227, 0.0344], ["Ge", 0.1315, 0.874, 0.0399], ["Ge", 0.3751, 0.6268, 0.0336], ["Ge", 0.6295, 0.376, 0.0351], ["Ge", 0.8713, 0.1336, 0.0388], ["Ge", 0.6293, 0.8822, 0.0342], ["Ge", 0.8748, 0.6271, 0.0324], ["Ge", 0.9706, 0.2703, 0.9997], ["Ge", 0.2671, 0.9722, 0.0005], ["Ge", 0.0233, 0.748, 0.0006], ["Ge", 0.2316, 0.5277, 0.9942], ["Ge", 0.5228, 0.2322, 0.9999], ["Ge", 0.7407, 0.0298, 0.9993], ["Ge", 0.4892, 0.7708, 0.9988], ["Ge", 0.7654, 0.4828, 0.9954], ["O", 0.2365, 0.6426, 0.6741], ["Ba", 0.7053, 0.2383, 0.5087], ["O", 0.7405, 0.6949, 0.8956], ["O", 0.71, 0.3302, 0.7787], ["O", 0.2384, 0.2766, 0.8884], ["Ba", 0.3413, 0.0959, 0.8573], ["O", 0.9615, 0.1707, 0.7249], ["Ba", 0.6634, 0.2704, 0.9198], ["O", 0.987, 0.657, 0.5089], ["O", 0.265, 0.807, 0.5689], ["Ba", 0.9643, 0.206, 0.4438], ["O", 0.4619, 0.6876, 0.8949], ["O", 0.2739, 0.4966, 0.952], ["O", 0.5966, 0.9175, 0.843], ["Ba", 0.9832, 0.4277, 0.5262], ["Ba", 0.6915, 0.8175, 0.6081], ["Ba", 0.4607, 0.1757, 0.7379], ["O", 0.9702, 0.4783, 0.8664], ["O", 0.8181, 0.0849, 0.4797], ["Ba", 0.2416, 0.6105, 0.7451], ["O", 0.7842, 0.2472, 0.8627], ["O", 0.7417, 0.2834, 0.6366], ["Ba", 0.9489, 0.0298, 0.5291], ["Ba", 0.167, 0.9902, 0.7753], ["Hf", 0.0757, 0.576, 0.8366], ["O", 0.4841, 0.4834, 0.4074], ["Ba", 0.1977, 0.8684, 0.6878], ["Ba", 0.7797, 0.315, 0.7011], ["Ba", 0.76, 0.7217, 0.5172], ["O", 0.5823, 0.6977, 0.6596], ["Ba", 0.2387, 0.374, 0.5956], ["O", 0.1217, 0.6392, 0.9817], ["Ba", 0.3444, 0.4007, 0.4537], ["O", 0.8473, 0.8628, 0.5593], ["Ba", 0.9304, 0.208, 0.6133], ["O", 0.0764, 0.518, 0.5826], ["O", 0.9907, 0.7185, 0.8189], ["O", 0.6403, 0.1203, 0.3817], ["Ba", 0.5541, 0.1305, 0.6471], ["O", 0.1494, 0.3343, 0.4901], ["O", 0.0896, 0.3317, 0.6431], ["O", 0.7786, 0.7545, 0.407], ["O", 0.017, 0.1862, 0.9638], ["O", 0.4506, 0.9316, 0.6307], ["Hf", 0.2194, 0.1884, 0.5073], ["O", 0.416, 0.1936, 0.8054], ["Ba", 0.0089, 0.2368, 0.8736], ["Ba", 0.6319, 0.1422, 0.8258], ["Ba", 0.7512, 0.4534, 0.8407], ["O", 0.5456, 0.7215, 0.96], ["Ba", 0.1218, 0.6717, 0.459], ["O", 0.0983, 0.0161, 0.6478], ["Ba", 0.3571, 0.4641, 0.8839], ["O", 0.1867, 0.0068, 0.9627], ["Ba", 0.0516, 0.7278, 0.5674], ["O", 0.4232, 0.7087, 0.754], ["O", 0.3718, 0.1896, 0.4843], ["O", 0.1246, 0.1182, 0.3802], ["O", 0.5926, 0.7983, 0.4779], ["O", 0.3733, 0.8701, 0.982], ["O", 0.931, 0.0032, 0.405], ["O", 0.2661, 0.8991, 0.8306], ["Ba", 0.4726, 0.7209, 0.4291], ["Ba", 0.9223, 0.6676, 0.7544], ["O", 0.0839, 0.1603, 0.8156], ["O", 0.6575, 0.6309, 0.8078], ["Ba", 0.4345, 0.7551, 0.8219], ["O", 0.3468, 0.4155, 0.7451], ["O", 0.2506, 0.5438, 0.8308], ["O", 0.3328, 0.6244, 0.4739], ["O", 0.0425, 0.8437, 0.7335], ["Ba", 0.875, 0.9785, 0.7057], ["Hf", 0.7335, 0.6264, 0.6826], ["Ba", 0.4272, 0.7344, 0.5259], ["O", 0.7477, 0.7588, 0.7161], ["Ba", 0.41, 0.4596, 0.679], ["O", 0.6273, 0.6217, 0.373], ["O", 0.394, 0.2418, 0.6745], ["O", 0.5888, 0.4677, 0.8929], ["Ba", 0.1655, 0.1913, 0.6876], ["O", 0.246, 0.7823, 0.4067], ["O", 0.1141, 0.6799, 0.8845], ["Ba", 0.5309, 0.8488, 0.7086], ["O", 0.8713, 0.2291, 0.5498], ["O", 0.0166, 0.5261, 0.4116], ["Hf", 0.6065, 0.6186, 0.9175], ["O", 0.719, 0.5307, 0.9551], ["O", 0.8218, 0.004, 0.9613], ["Ba", 0.763, 0.7815, 0.8337], ["O", 0.8777, 0.5327, 0.7021], ["Ba", 0.7177, 0.9516, 0.4368], ["Ba", 0.2526, 0.2488, 0.9489], ["Ba", 0.932, 0.2825, 0.7798], ["O", 0.3056, 0.0218, 0.7272], ["O", 0.5366, 0.1254, 0.8898], ["O", 0.4314, 0.4778, 0.6119], ["Ba", 0.2466, 0.337, 0.7987], ["O", 0.6319, 0.4861, 0.6952], ["O", 0.8749, 0.3766, 0.9794], ["O", 0.2075, 0.1754, 0.5578], ["Ba", 0.9417, 0.5999, 0.921], ["O", 0.8101, 0.2972, 0.3982], ["O", 0.4861, 0.9548, 0.4044], ["Hf", 0.0014, 0.0064, 0.9518], ["O", 0.6476, 0.06, 0.7024], ["O", 0.0414, 0.4883, 0.7915], ["O", 0.8158, 0.3882, 0.479], ["Ba", 0.2719, 0.7359, 0.9281], ["O", 0.9996, 0.825, 0.9614], ["O", 0.1327, 0.0673, 0.4821], ["O", 0.8119, 0.6425, 0.6364], ["O", 0.6306, 0.1279, 0.982], ["O", 0.4675, 0.2943, 0.963], ["O", 0.0097, 0.0207, 0.9043], ["Ba", 0.6464, 0.4831, 0.6082], ["Ba", 0.5671, 0.5092, 0.7611], ["Ba", 0.3872, 0.7031, 0.6219], ["O", 0.6069, 0.6801, 0.5658], ["Ba", 0.2911, 0.0404, 0.4324], ["O", 0.2873, 0.2585, 0.4055], ["Ba", 0.2642, 0.0014, 0.6], ["Ba", 0.029, 0.5428, 0.6507], ["Ba", 0.7886, 0.5015, 0.4266], ["Ba", 0.5996, 0.9324, 0.9065], ["Ba", 0.0755, 0.8794, 0.8558]]}, "structure_after_r2scan": {"lattice_angstrom": [[11.361, 0.0, 0.0], [0.0, 11.361, 0.0], [0.0, 0.0, 38.881]], "sites_fractional": [["Ge", 0.0018, 0.0189, 0.3662], ["Ge", 0.2266, 0.2296, 0.3651], ["Ge", 0.0512, 0.5526, 0.3681], ["Ge", 0.2066, 0.7223, 0.3656], ["Ge", 0.5256, 0.0175, 0.3657], ["Ge", 0.7363, 0.2305, 0.3646], ["Ge", 0.5144, 0.5113, 0.3652], ["Ge", 0.7403, 0.7279, 0.3653], ["Ge", 0.1232, 0.3831, 0.3314], ["Ge", 0.3745, 0.1229, 0.3297], ["Ge", 0.1157, 0.8746, 0.3296], ["Ge", 0.3696, 0.6278, 0.3307], ["Ge", 0.6227, 0.3699, 0.3288], ["Ge", 0.8743, 0.1278, 0.3265], ["Ge", 0.6305, 0.8747, 0.3292], ["Ge", 0.8833, 0.6204, 0.3299], ["Ge", 0.0018, 0.2559, 0.2929], ["Ge", 0.2486, 0.9963, 0.2935], ["Ge", 0.9968, 0.7504, 0.2919], ["Ge", 0.2518, 0.4993, 0.2929], ["Ge", 0.4968, 0.2483, 0.2924], ["Ge", 0.7516, 0.9989, 0.2918], ["Ge", 0.4986, 0.7505, 0.2937], ["Ge", 0.7517, 0.4975, 0.2935], ["Ge", 0.125, 0.125, 0.2557], ["Ge", 0.375, 0.375, 0.2557], ["Ge", 0.125, 0.625, 0.2557], ["Ge", 0.375, 0.875, 0.2557], ["Ge", 0.625, 0.125, 0.2557], ["Ge", 0.875, 0.375, 0.2557], ["Ge", 0.625, 0.625, 0.2557], ["Ge", 0.875, 0.875, 0.2557], ["Ge", 0.0, 0.0, 0.2191], ["Ge", 0.25, 0.25, 0.2191], ["Ge", 0.0, 0.5, 0.2191], ["Ge", 0.25, 0.75, 0.2191], ["Ge", 0.5, 0.0, 0.2191], ["Ge", 0.75, 0.25, 0.2191], ["Ge", 0.5, 0.5, 0.2191], ["Ge", 0.75, 0.75, 0.2191], ["Ge", 0.125, 0.375, 0.1826], ["Ge", 0.375, 0.125, 0.1826], ["Ge", 0.125, 0.875, 0.1826], ["Ge", 0.375, 0.625, 0.1826], ["Ge", 0.625, 0.375, 0.1826], ["Ge", 0.875, 0.125, 0.1826], ["Ge", 0.625, 0.875, 0.1826], ["Ge", 0.875, 0.625, 0.1826], ["Ge", 0.0, 0.25, 0.1461], ["Ge", 0.25, 0.0, 0.1461], ["Ge", 0.0, 0.75, 0.1461], ["Ge", 0.25, 0.5, 0.1461], ["Ge", 0.5, 0.25, 0.1461], ["Ge", 0.75, 0.0, 0.1461], ["Ge", 0.5, 0.75, 0.1461], ["Ge", 0.75, 0.5, 0.1461], ["Ge", 0.125, 0.125, 0.1096], ["Ge", 0.375, 0.375, 0.1096], ["Ge", 0.125, 0.625, 0.1096], ["Ge", 0.375, 0.875, 0.1096], ["Ge", 0.625, 0.125, 0.1096], ["Ge", 0.875, 0.375, 0.1096], ["Ge", 0.625, 0.625, 0.1096], ["Ge", 0.875, 0.875, 0.1096], ["Ge", 0.9994, 0.0019, 0.0737], ["Ge", 0.2486, 0.2502, 0.0711], ["Ge", 0.9998, 0.501, 0.0713], ["Ge", 0.2548, 0.7438, 0.0743], ["Ge", 0.5, 0.9992, 0.0729], ["Ge", 0.747, 0.2547, 0.075], ["Ge", 0.4996, 0.5005, 0.0718], ["Ge", 0.7502, 0.7498, 0.0714], ["Ge", 0.1257, 0.3778, 0.0328], ["Ge", 0.373, 0.119, 0.0354], ["Ge", 0.1274, 0.8703, 0.0409], ["Ge", 0.3737, 0.6234, 0.0342], ["Ge", 0.6276, 0.3746, 0.0364], ["Ge", 0.8713, 0.1321, 0.0399], ["Ge", 0.629, 0.8816, 0.0351], ["Ge", 0.8712, 0.6228, 0.0331], ["Ge", 0.9744, 0.265, 0.0012], ["Ge", 0.2643, 0.9644, 0.0019], ["Ge", 0.0185, 0.7435, 0.0022], ["Ge", 0.2295, 0.5239, 0.9945], ["Ge", 0.516, 0.234, 0.0025], ["Ge", 0.7368, 0.0334, 0.001], ["Ge", 0.4899, 0.7672, 0.0009], ["Ge", 0.7656, 0.475, 0.9963], ["O", 0.2153, 0.6406, 0.676], ["Ba", 0.7016, 0.2328, 0.5085], ["O", 0.7302, 0.6765, 0.8956], ["O", 0.7258, 0.3434, 0.7847], ["O", 0.2379, 0.2681, 0.8789], ["Ba", 0.3738, 0.0761, 0.8476], ["O", 0.9315, 0.1564, 0.7213], ["Ba", 0.637, 0.2554, 0.9191], ["O", 0.9702, 0.6521, 0.5071], ["O", 0.2533, 0.8031, 0.5681], ["Ba", 0.961, 0.2036, 0.4449], ["O", 0.4563, 0.689, 0.8985], ["O", 0.2705, 0.5039, 0.9521], ["O", 0.5633, 0.9258, 0.8462], ["Ba", 0.9759, 0.4236, 0.5267], ["Ba", 0.6713, 0.7948, 0.6096], ["Ba", 0.4153, 0.1668, 0.7341], ["O", 0.973, 0.4728, 0.8662], ["O", 0.8127, 0.0783, 0.4792], ["Ba", 0.2146, 0.5908, 0.7452], ["O", 0.7592, 0.241, 0.8644], ["O", 0.707, 0.2541, 0.6342], ["Ba", 0.9412, 0.0188, 0.5283], ["Ba", 0.1177, 0.9877, 0.7732], ["Hf", 0.0689, 0.5804, 0.8367], ["O", 0.4791, 0.4812, 0.4074], ["Ba", 0.1396, 0.8544, 0.6869], ["Ba", 0.7491, 0.2907, 0.6982], ["Ba", 0.7473, 0.7174, 0.5174], ["O", 0.5474, 0.6525, 0.6585], ["Ba", 0.215, 0.3562, 0.5974], ["O", 0.1185, 0.637, 0.9841], ["Ba", 0.3341, 0.3993, 0.454], ["O", 0.8335, 0.8544, 0.5614], ["Ba", 0.9042, 0.1803, 0.6127], ["O", 0.0687, 0.5218, 0.5842], ["O", 0.9686, 0.7197, 0.8243], ["O", 0.6377, 0.1186, 0.3812], ["Ba", 0.5291, 0.1164, 0.6462], ["O", 0.1405, 0.3242, 0.4908], ["O", 0.0453, 0.3181, 0.6413], ["O", 0.7837, 0.7505, 0.4072], ["O", 0.0232, 0.1768, 0.9669], ["O", 0.4558, 0.9072, 0.6319], ["Hf", 0.2151, 0.1796, 0.5071], ["O", 0.4422, 0.2138, 0.8013], ["Ba", 0.0001, 0.2325, 0.8697], ["Ba", 0.657, 0.1572, 0.8127], ["Ba", 0.7465, 0.458, 0.844], ["O", 0.5492, 0.7178, 0.9627], ["Ba", 0.1089, 0.6756, 0.4581], ["O", 0.0799, 0.0067, 0.6417], ["Ba", 0.3349, 0.4669, 0.8865], ["O", 0.1824, 0.9876, 0.9636], ["Ba", 0.0394, 0.7254, 0.5658], ["O", 0.4078, 0.6833, 0.7557], ["O", 0.3637, 0.1838, 0.4824], ["O", 0.1218, 0.1167, 0.3785], ["O", 0.582, 0.7926, 0.4771], ["O", 0.375, 0.8667, 0.9843], ["O", 0.9308, 0.9979, 0.4044], ["O", 0.2501, 0.9017, 0.8255], ["Ba", 0.4621, 0.7177, 0.4286], ["Ba", 0.8759, 0.6587, 0.7586], ["O", 0.0608, 0.1782, 0.8092], ["O", 0.6691, 0.6303, 0.8045], ["Ba", 0.407, 0.7442, 0.8206], ["O", 0.3104, 0.3904, 0.7426], ["O", 0.2461, 0.5526, 0.8307], ["O", 0.3194, 0.6228, 0.473], ["O", 0.9902, 0.8424, 0.7356], ["Ba", 0.823, 0.9674, 0.7087], ["Hf", 0.7034, 0.5998, 0.6837], ["Ba", 0.4153, 0.7256, 0.5254], ["O", 0.7094, 0.7462, 0.7115], ["Ba", 0.3897, 0.4522, 0.6787], ["O", 0.6256, 0.6214, 0.3739], ["O", 0.3561, 0.2307, 0.6671], ["O", 0.5684, 0.4597, 0.8958], ["Ba", 0.1338, 0.1781, 0.6847], ["O", 0.2394, 0.7801, 0.406], ["O", 0.1145, 0.6782, 0.8857], ["Ba", 0.4883, 0.812, 0.7063], ["O", 0.8702, 0.219, 0.5488], ["O", 0.0157, 0.5241, 0.4108], ["Hf", 0.5971, 0.6084, 0.9198], ["O", 0.7157, 0.5203, 0.9562], ["O", 0.8174, 0.0042, 0.9634], ["Ba", 0.7383, 0.7887, 0.837], ["O", 0.8504, 0.5179, 0.705], ["Ba", 0.7127, 0.9462, 0.4365], ["Ba", 0.2877, 0.1908, 0.9364], ["Ba", 0.9384, 0.3111, 0.7696], ["O", 0.2547, 0.0085, 0.7242], ["O", 0.4692, 0.1015, 0.9081], ["O", 0.3991, 0.4705, 0.6103], ["Ba", 0.2435, 0.3303, 0.8038], ["O", 0.603, 0.4641, 0.7022], ["O", 0.8776, 0.3716, 0.9815], ["O", 0.2105, 0.1638, 0.5576], ["Ba", 0.9375, 0.5971, 0.9208], ["O", 0.8061, 0.2951, 0.3989], ["O", 0.4828, 0.9521, 0.4041], ["Hf", 0.9965, 0.0016, 0.9534], ["O", 0.6167, 0.0835, 0.7063], ["O", 0.0414, 0.5065, 0.7899], ["O", 0.8181, 0.3797, 0.4784], ["Ba", 0.2659, 0.7363, 0.931], ["O", 0.9885, 0.8192, 0.9635], ["O", 0.1274, 0.0592, 0.4819], ["O", 0.7802, 0.6076, 0.637], ["O", 0.6277, 0.1331, 0.985], ["O", 0.4563, 0.2978, 0.9667], ["O", 0.0052, 0.0192, 0.9061], ["Ba", 0.6161, 0.4724, 0.6049], ["Ba", 0.5472, 0.4881, 0.7663], ["Ba", 0.3541, 0.6869, 0.6207], ["O", 0.5934, 0.6608, 0.5644], ["Ba", 0.2868, 0.039, 0.4315], ["O", 0.2799, 0.2574, 0.4057], ["Ba", 0.2584, 0.9934, 0.6001], ["Ba", 0.9984, 0.5294, 0.6504], ["Ba", 0.7888, 0.5001, 0.4275], ["Ba", 0.5754, 0.9195, 0.9103], ["Ba", 0.0718, 0.8777, 0.8577]]}, "definitions": "The barrier for holes is the channel's valence edge less the insulator's, and that for electrons is the insulator's conduction edge less the channel's. By our own rule, the glass's valence edge passes over one filled level for every 20 anions, which in oxides usually puts it 0.2 to 0.7 eV under the highest, and with nitrogen can put it further. Its conduction edge passes over up to as many empty levels that are spread over fewer than ten atoms.", "run_times": ["r²SCAN and HSE06 on the channel's crystal in our DFT code (8 atoms): 44 s on 16 vCPUs (Intel Xeon).", "melt, quench and vibrations of the glass with PET-MAD, 6 runs (90 atoms): 1,474 to 1,768 s each on 4 vCPUs (AMD EPYC).", "r²SCAN relaxation of the glass in our DFT code, 6 runs (90 atoms): 145 to 684 s each on 16 vCPUs (AMD EPYC).", "levels of the glass in our DFT code, once with HSE06 and twice with dielectric-dependent PBE0, 6 runs (90 atoms): 370 to 619 s each on 16 vCPUs (AMD EPYC, Intel Xeon).", "melt and quench of the insulator on the channel with PET-MAD, 10 runs (213 atoms): 721 to 1,170 s each on 16 vCPUs (AMD EPYC).", "r²SCAN relaxation of the stack in our DFT code, 10 runs (213 atoms): 396 to 1,204 s each on 16 vCPUs (AMD EPYC, Intel Xeon)."]}